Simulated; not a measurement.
{"material": "amorphous Al₆₂Mg₂₃Si₁₅ oxide", "family": "silicate glasses and oxynitrides", "design": {"base": "Al", "second": "Si", "second_percent": 15, "third": "Mg", "third_percent": 23, "fourth": null, "fourth_percent": 0, "nitrogen": 0}, "nominal_atomic_percent": {"Al": 25.2, "Mg": 9.35, "O": 59.35, "Si": 6.1}, "method": "The learned potential PET-MAD-S 1.6 cooled 6 melts of about 99 atoms (starting temperature 3200 to 3700 K) at 70 to 81 K/ps, with its pressure corrected to DFT's, to 45% of their starting temperature, and then to 300 K in a few ps. r²SCAN+rVV10 then relaxed each glass's atoms and volume at 0 K. Springs kept the hot anions from pairing. So fast a quench leaves more disorder than a real glass has, and the composition may really crystallise or unmix. VASP then calculated the cells in r²SCAN+rVV10 at one k-point, without spin. A cell counts as relaxed if no force is over 0.15 eV/Å. A learned potential proposes how the ions follow a strain or a field, and directions in which it slides are pinned. That can leave one cell's modulus a fifth too high. The moduli are Voigt's averages, an upper bound. Neighbours are counted within 1.32 times the cation's usual distance to its three nearest anions, and their means are over the cations. The mean bond length averages each kind of bond's median. The formation energy is from the elements' crystals and molecules, whose runs had their own cutoff and k-meshes, with no correction. The electrons' responses are plain r²SCAN's. The spectrum is of independent electrons on a finer mesh, with the empty bands raised by HSE06's shift. Tauc's line is fitted where α is 30,000 to 200,000 per cm, and no gap is given where it ends well below the cells' lowest transitions. The index is at 633 nm, from ε∞ in a finite field, with that spectrum's dispersion.", "check_against_measurements": {"summary": "Against measurements on dense films and bulk glasses of oxides and oxynitrides, this method's mean error, and its root-mean-square error in a change, were: density 1% low and 5% (45 cases); Young's modulus 18% low and 21% (29 cases); index 1% high and 3% (34 cases); dielectric constant κ 3% low and 37% (76 cases); Tauc gap 13% low and 23% (31 cases, and 1 with no value). Over amorphous materials of all sorts, they were 1% high and 2% for 50 bond lengths, and 1% high and 13% for 53 coordination numbers. No formation energy or thermal conductivity was compared.", "properties": {"density": {"bar": "met", "least_change_taken_as_resolved": "12%"}, "Young's modulus": {"bar": "missed, with an error in a change of 21% (23% among films), against a bar of 11% and 64% for predicting no change", "least_change_taken_as_resolved": "26%"}, "refractive index": {"bar": "missed, with an error in a change of 4.1% among films, against a bar of 3.5% and 19% for predicting no change", "least_change_taken_as_resolved": "7%"}, "dielectric constant κ": {"bar": "missed, with an error in a change of 37% (45% among films), against a bar of 15% and 90% for predicting no change", "least_change_taken_as_resolved": "45%"}, "Tauc gap": {"bar": "missed, with an error in a change of 23%, against a bar of 9% and 39% for predicting no change", "least_change_taken_as_resolved": "26%"}, "mean bond length": {"bar": "missed, with an error in a change of 2.7% among films, against a bar of 2% and 22% for predicting no change", "least_change_taken_as_resolved": "4%"}, "mean coordination number": {"bar": "missed, with an error in a change of 13% (15% among films), against a bar of 10% and 69% for predicting no change", "least_change_taken_as_resolved": "17%"}}}, "density_g_per_cm3": {"mean": 2.982, "standard_error": 0.02, "cells": 6}, "youngs_modulus_gpa": {"mean": 133.146, "standard_error": 3.721, "cells": 5}, "refractive_index": {"mean": 1.641, "standard_error": 0.005, "cells": 4}, "static_dielectric_constant": {"mean": 8.283, "standard_error": 0.407, "cells": 4}, "tauc_gap_ev": {"mean": 5.492, "standard_error": 0.061, "cells": 4}, "mean_coordination": {"mean": 4.479, "standard_error": 0.026, "cells": 6}, "mean_bond_length_angstrom": {"mean": 1.833, "standard_error": 0.002, "cells": 6}, "formation_energy_ev_per_atom": {"mean": -3.133, "standard_error": 0.004, "cells": 6}, "reuss_lower_bound_on_youngs_modulus_gpa": 121.675, "neighbours": {"Al": {"O": {"number": 4.453, "median_distance_angstrom": 1.795}}, "Mg": {"O": {"number": 4.839, "median_distance_angstrom": 2.034}}, "O": {"Al": {"number": 1.892, "median_distance_angstrom": 1.795}, "Mg": {"number": 0.768, "median_distance_angstrom": 2.034}, "Si": {"number": 0.411, "median_distance_angstrom": 1.631}}, "Si": {"O": {"number": 4.028, "median_distance_angstrom": 1.631}}}, "spectrum": {"note": "Near and below the gap it includes the defect states that so fast a quench leaves.", "photon_energy_ev": [4.5, 5.0, 5.5, 6.0, 6.5, 7.0, 7.5, 8.0, 8.5], "epsilon_2": [0.0, 0.006, 0.012, 0.07, 0.148, 0.355, 0.502, 0.704, 0.912]}, "notes_on_the_results": {"remarks": ["Cell 5 gave no elastic constants. They came out unstable, which this method's noise can cause.", "HSE06's highest filled and lowest empty levels at Γ, which may be a defect's, lie 5.56, 5.16, 5.39, 4.96 eV apart in the cells. It puts the six levels on each side of the gap 1.13 eV further apart, on average, than r²SCAN does.", "Tauc's line is fitted to the cells' mean r²SCAN spectrum of independent electrons, raised by that much, where α is 30,000 to 200,000 cm⁻¹. α first reaches 10,000 cm⁻¹ at 5.95 eV and 100,000 cm⁻¹ at 7.50 eV.", "The cells' own indices are 1.636, 1.631, 1.653, 1.644, and those cells' mean density is 2.990 g/cm³."]}, "run_times": ["melt and quench on the learned potential PET-MAD-S 1.6 (with VASP's single points, to correct its pressure), 6 runs (96 to 103 atoms): 4,538 to 5,145 s each on 4 vCPUs (AMD EPYC).", "r²SCAN+rVV10 relaxation in VASP, 6 runs (96 to 103 atoms): 236 to 518 s each on 16 vCPUs (AMD EPYC).", "r²SCAN response to a field in VASP, 4 runs (96 to 103 atoms): 493 to 792 s each on 16 vCPUs (AMD EPYC, Intel Xeon).", "r²SCAN+rVV10 force constants in VASP, 4 runs (96 to 103 atoms): 438 to 953 s each on 16 vCPUs (AMD EPYC).", "r²SCAN+rVV10 elastic constants in VASP, 5 runs (96 to 103 atoms): 640 to 912 s each on 16 vCPUs (AMD EPYC, Intel Xeon).", "HSE06 levels in VASP, 4 runs (96 to 103 atoms): 115 to 197 s each on 16 vCPUs (AMD EPYC).", "r²SCAN optical spectrum in VASP, 4 runs (96 to 103 atoms): 392 to 685 s each on 16 vCPUs (AMD EPYC).", "r²SCAN+rVV10 elastic constants in VASP, with no result: 782 s on 16 vCPUs (AMD EPYC)."]}